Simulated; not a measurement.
{"formula": "Rh2AuAl", "space_group": "P4/mmm", "property": "electric field gradients and quadrupole couplings", "method": {"name": "r²SCAN", "program": "dft", "known_error": "These runs use's own PAW data, which differ from the ground state's."}, "notes": ["The gradients are for atoms at rest. Vzz is the tensor's principal value of largest size. A coupling is the size of eQVzz/h, for the isotope's tabulated quadrupole moment Q (Stone, IAEA, INDC(NDS)-0833, 2021).", "Spin–orbit coupling is left out, which can move the gradients at and beside Au. In our tests it moved some heavy elements' by next to nothing, and Bi's in Bi₂Se₃ by over half."], "caution": "Some of these results are doubtful; see the notes after them.", "values": {"sites": {"Rh": {"Vzz_1e21_V_per_m2": 2.33, "asymmetry": 0.0}, "Au": {"Vzz_1e21_V_per_m2": 1.09, "asymmetry": 0.0, "Vzz_axis": "along c", "isotope": "197Au", "quadrupole_coupling_size_MHz": 14.4, "highest_NQR_line_MHz": 7.21}, "Al": {"Vzz_1e21_V_per_m2": -0.1, "asymmetry": 0.0, "isotope": "27Al", "quadrupole_coupling_size_MHz": 0.34, "highest_NQR_line_MHz": 0.102}}}, "structure": {"cell": {"a": 2.916, "c": 6.828}, "sites": [["Rh", "2g", 0, 0, 0.2863], ["Au", "1c", 0.5, 0.5, 0], ["Al", "1d", 0.5, 0.5, 0.5]], "relaxed_in": "r²SCAN", "starting_structure": "a calculated one from the Alexandria database"}, "ground_state": {"method": "r²SCAN", "program": "dft", "energy_above_hull_meV_per_atom": 89, "magnetic_order": "none"}, "notes_on_the_results": {"notes": ["At Au, a coarser mesh of k-points changes the gradient by 12%.", "By Löwdin's projections in the DFT code, Au's d orbitals hold 9.68 electrons, and dxy + dx²−y² − (dxz + dyz)/2 − dz² is +0.01, with z along the axis of Vzz. These counts move charge from anions to cations, so they compare only between sites with like neighbours, and to about 0.03 electron. A positive imbalance makes Vzz more positive, but uneven p orbitals, which aren't counted, often outweigh it.", "The gradient at Au is less sure than the known error says. Those of linear gold(I) were 11 to 38% too small, and those of square-planar gold(III) up to 1.9 mm/s off, most of all where the measured one is near zero.", "At Rh and Al, a coarser mesh of k-points may change the gradient by up to a quarter, or by 0.04 × 10²¹ V/m² where it is small."]}, "run_times": {"this_property": ["r²SCAN single point with electric field gradients (4 atoms, 17,248 k-points): 42 s on 4 vCPUs (Intel Xeon).", "r²SCAN single point with electric field gradients on a coarser k-mesh as a check (4 atoms, 7,056 k-points): 63 s on 4 vCPUs (Intel Xeon).", "r²SCAN single point (4 atoms, 3,584 k-points): 33 s on 4 vCPUs (Intel Xeon).", "Together these used 9.2 vCPU-minutes."]}}